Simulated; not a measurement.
{"fragment": "NH2", "formula": "H2N", "face": "Ti₅Si₃(0001)", "about": "Part of a network of reactions for the thermal atomic layer deposition of Ti5Si3 on itself. The slab was cut from the crystal at rev-vdW-DF2's lattice (a = 7.444, c = 5.105 Å), and is 7.7 Å thick, with its lowest 53% of atoms held and Si and Ti outermost. In rev-vdW-DF2 it had the lowest surface energy of 13 endings of 3 low-index faces that aren't polar, each in its smallest cell, at chemical potentials midway between those of the film's equilibria with its two neighbouring solids. It's a magnet in rev-vdW-DF2, with up to 0.3 μB on an atom, and the learned potentials that proposed its structures take no spin. In rev-vdW-DF2's tests of this slab with Cl, CO and an adatom, a finer k-mesh than the energies' moved an energy of adsorption by up to 0.005 eV (0.2%), and more held layers by 0.08 eV (3.8%), where the percentages are of those energies' mean size. The moments lie in the slab's held underside, and the calculated crystal has none. They vary by a few μB a cell with the method and the k-mesh, at little cost in energy. r²SCAN+rVV10 would make the clean slab a stronger magnet, and 10 meV an atom lower than without spin, but that state isn't used.", "method": "Plane-wave PAW DFT. rev-vdW-DF2 made the structures and vibrations, from starts that learned potentials proposed, and r²SCAN+rVV10, optB88-vdW and RPBE are single points on those structures. optB88-vdW is close kin to rev-vdW-DF2, so their agreement shows little, and RPBE has no dispersion, so it binds large fragments too weakly. A star marks what is adsorbed. Each fragment is alone in its cell on a clean face, where a film that grows is crowded and rough. Energies are electronic, with no zero-point energy unless they say so. The slab is Ti54Si36, with its lowest 48 atoms held, in a cell of 1.44 nm² by 22.5 Å, with a dipole correction. Its k-mesh is 2×2 shifted for structures and 3×3 shifted for energies, which are extrapolated from a Gaussian smearing of 0.2 eV. Each energy had a search for lower electronic states. rev-vdW-DF2's also tested for a magnet, and the other methods have spin only where it found one. Free molecules and solids were relaxed in rev-vdW-DF2 too, in cells and meshes of their own, and each method has one cutoff for them and the slab. Atoms count as bonded within 1.22 times the sum of their covalent radii plus 0.1 Å, and hollows of different stacking aren't told apart. Wavenumbers are with the slab held still, so by the reduced mass the stretch of a bond to one of its atoms is too low, by up to about half where that atom is much the lighter.", "search": "The learned potential PET-MAD relaxed 32 starts, which were made by docking it at random sites. It then tried 16 changes to the lowest. Another learned potential relaxed 96 more starts. DFT relaxed 2 of the proposed structures.", "known_errors": ["Against 9 binding energies of H, O and small molecules on Ru, Rh and Ir, derived from measurements, the mean absolute error was 0.33 eV (29% of the mean size) in rev-vdW-DF2, 0.49 (43%) in r²SCAN+rVV10, 0.33 (29%) in optB88-vdW and 0.29 (25%) in RPBE. In rev-vdW-DF2, all of them were too strong. RPBE's error is mostly that of NH₃ and two alkanes, which it binds too weakly or not at all. In rev-vdW-DF2, 7 differences between them of over 0.2 eV (0.61 on average) were 25% off, and 100% had the right sign. So rev-vdW-DF2 missed our pass mark (0.2 eV and 25%, with differences under 50% off and 85% right in sign). Trends between faces are barely tested. No measured case had a halogen, a precursor or a large ligand, or was on Mo or a compound.", "A random 75 early fragments were searched again, about three times as hard and from another seed. In rev-vdW-DF2 that found a state over 0.1 eV lower (3% of a mean formation energy) in 6 of them, by at most 0.8 eV. The larger ones among them had had about 50 to 65 starts on PET-MAD, where later ones have 112."], "formation_energy_eV": {"reaction": "NH3(g) → NH2* + 0.5 H2(g)", "rev-vdW-DF2": -1.58, "r²SCAN+rVV10": -1.66, "optB88-vdW": -1.59, "RPBE": -0.96, "range": "0.70 eV, 48% of their mean size (0.08 eV without RPBE)", "signs": "agree"}, "in_rev-vdW-DF2": {"bonded": "N to 3 Ti", "bonds_to_the_slab_Å": {"N1–Ti(s)": [2.12, 2.32, 2.32]}, "own_bonds_Å": {"N1–H2": 1.04, "N1–H3": 1.04}, "bader_charge_e": -0.68, "bader_charges_e": {"N1": -1.33, "H2": 0.33, "H3": 0.33}, "work_function_eV": {"clean": 4.54, "with_it": 4.27}, "d_band_centre_of_the_bonded_atoms_when_clean_eV": 0.95, "moment_of_the_cell_μB": {"clean": 2.07, "with_it": 3.81}, "largest_move_of_a_slab_atom_Å": 0.17, "wavenumbers_cm-1": "175 276 399 465 502 657 1487 3189 3227", "poses_and_their_eV_above_it_on_the_structures_mesh": [["N to 3 Ti", 0.0], ["N to 1 Si and 1 Ti", 0.85]], "structure_Å": "N1 0.00 0.00 1.19; H2 -0.28 -0.77 1.83; H3 0.52 0.63 1.82; Ti(s) 0.17 -1.84 -0.21; Ti(s) -1.45 0.83 -0.12; Ti(s) 1.68 0.76 -0.21"}, "doubts": ["Some of these results are doubtful; see the notes after them."], "notes_on_the_results": {"doubts": ["It has no spin in r²SCAN+rVV10, which would make the slab a stronger magnet. Its energy includes rev-vdW-DF2's change with spin less the clean slab's, of -0.04 eV.", "It had the program's warning on its electronic state: unconfirmed state."]}, "run_times": ["a search for a fragment's poses with the learned potential PET-MAD (93 atoms): 215 s on 16 vCPUs (Intel Xeon).", "relaxations with a learned potential, and not DFT (93 atoms): 12 s on one shared H100.", "rev-vdW-DF2 relaxation of a slab, 3 runs (90 to 93 atoms): 360 to 659 s each on 16 vCPUs (AMD EPYC, Intel Xeon).", "rev-vdW-DF2 single point on a slab, with a search for lower electronic states, 5 runs (90 to 93 atoms): 117 to 2,087 s each on 16 vCPUs (AMD EPYC, Intel Xeon).", "r²SCAN+rVV10 single point on a slab, with a search for lower electronic states, 2 runs (90 to 93 atoms): 187 to 324 s each on 16 vCPUs (AMD EPYC, Intel Xeon).", "optB88-vdW single point on a slab, with a search for lower electronic states, 2 runs (90 to 93 atoms): 636 to 1,603 s each on 16 vCPUs (AMD EPYC, Intel Xeon).", "RPBE single point on a slab, with a search for lower electronic states, 2 runs (90 to 93 atoms): 799 to 829 s each on 16 vCPUs (AMD EPYC, Intel Xeon).", "rev-vdW-DF2 force constants of an adsorbate by finite differences in the DFT code (93 atoms): 2,434 s on 16 vCPUs (Intel Xeon)."]}